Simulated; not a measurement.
{"formula": "LaAlTeO6", "space_group": "P-31c", "property": "relaxed structure and formation energy", "method": {"name": "r²SCAN", "program": "dft", "known_error": "On oxides and halides in our tests, it missed measured formation enthalpies by 0.07 eV per atom and volumes by 1% on average. Its competing phases and elements may have used one too. Put on one zero, their energies agreed within 0.13 meV per atom in nine of ten, but about one magnetic run in fifty ended in another state."}, "notes": ["A learned potential took the relaxation's first steps, and DFT finished it. No distortion of lower symmetry was looked for, except any that an order of spins or orbitals brings, so the crystal may be unstable against one.", "The values with spin–orbit coupling rest on a further run, with no atom moved. All the others leave it out.", "The hull is built from a list of measured and predicted phases of these elements, in the same method. Most of those were relaxed by a learned potential and then loosely by DFT, which in a few left the potential's cell as it was.", "Our list of phases has no other structure of this formula, so none was compared.", "The gap in r²SCAN is typically 20 to 30% too narrow, by our tests."], "structure": {"cell": {"a": 5.069, "c": 10.484}, "sites": [["La", "2b", 0, 0, 0], ["Al", "2c", "1/3", "2/3", 0.25], ["Te", "2d", "2/3", "1/3", 0.25], ["O", "12i", 0.0018, 0.3771, 0.1478]], "relaxed_in": "r²SCAN", "before_relaxation": {"source": "a calculated one from the Alexandria database", "space_group": "P-31c", "cell": {"a": 5.121, "c": 10.511}, "sites": [["La", "2b", 0, 0, 0], ["Al", "2c", "1/3", "2/3", 0.25], ["Te", "2d", "2/3", "1/3", 0.25], ["O", "12i", 0.0028, 0.3766, 0.1468]]}}, "values": {"formation_energy_eV_per_atom": -2.586, "energy_above_hull_meV_per_atom": 0, "cohesive_energy_eV_per_atom": 5.57, "band_gap_eV": 4.51, "gap_is_direct": false, "least_direct_gap_eV": 4.66, "density_g_per_cm3": 5.54, "volume_Å3_per_atom": 12.96, "magnetic_order": "none", "formation_energy_with_spin_orbit_eV_per_atom": -2.579, "band_gap_with_spin_orbit_eV": 4.51, "least_direct_gap_with_spin_orbit_eV": 4.65, "dimensions_of_bonding": 3, "is_polar": false, "nearest_neighbours_Å": {"Al–O": 1.91, "Te–O": 1.92, "La–O": 2.46}, "neighbours": {"La": "6 O at 2.46 Å [LaO₆ octahedron, angles 84 to 96°]", "Al": "6 O at 1.91 Å [AlO₆ octahedron, angles 81 to 97°]", "Te": "6 O at 1.92 Å [TeO₆ octahedron, angles 80 to 97°]", "O": "1 Al at 1.91 Å, 1 Te at 1.92 Å (Al–O–Te 99°) and 1 La at 2.46 Å"}, "shortest_distances_of_other_pairs_Å": {"La–Al": 3.93}, "lowest_mixture_of_other_formulas": [{"formula": "Al2TeO6", "space_group": "P4_2/mnm", "share_of_atoms": 0.5, "formation_energy_eV_per_atom": -2.38, "structure_is_by_analogy": true}, {"formula": "La2TeO6", "space_group": "P2_12_12_1", "share_of_atoms": 0.5, "formation_energy_eV_per_atom": -2.741, "structure_is_from": "the Materials Project"}], "energy_above_that_mixture_meV_per_atom": -25}, "notes_on_the_results": {"notes": ["Through its 6 O, La shares corners with 6 Al and 6 Te. Through its 6 O, Al shares edges with 3 Te, and corners with 6 La. Through its 6 O, Te shares edges with 3 Al, and corners with 6 La.", "The formation energy is relative to double hcp La, fcc Al, trigonal Te and O₂ molecules.", "The relaxed crystal is itself among the listed phases, one from Alexandria.", "No moments survive from a start with parallel spins.", "The band gap is indirect, from a point near k = (0.19, 0.17, 0.17) to Γ. The least direct gap lies at Γ. Here k is in the reciprocal axes of the conventional cell."]}, "run_times": {"relaxation_and_ground_state": ["The learned potential PET-MAD, first guess at the structure, which DFT may not use (18 atoms): 13 s on 4 vCPUs (AMD EPYC).", "r²SCAN single point, 3 runs (18 atoms): from 5 s (32 k-points) to 19 s (256 k-points) on 4 vCPUs (AMD EPYC), summing to 41 s.", "r²SCAN relaxation (18 atoms, 48 k-points, 5 steps): 13 s on 4 vCPUs (AMD EPYC).", "r²SCAN single point with band energies, 2 runs (18 atoms, 48 k-points): 9 s (bands at 15 k-points) and 12 s (bands at 35 k-points) on 4 vCPUs (AMD EPYC).", "r²SCAN+SOC single point with band energies (18 atoms, 32 k-points, bands at 9 k-points): 9 s on 16 vCPUs (AMD EPYC).", "Together these used 8.3 vCPU-minutes."]}}